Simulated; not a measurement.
{"formula": "C6H6N2O2", "space_group": "P2_1/c", "property": "orbital make-up of the electronic states", "method": {"name": "r²SCAN+rVV10, with Löwdin's projections of the states", "program": "our DFT code", "known_error": "In our tests on 61 crystals, our DFT code and VASP agreed within 0.05 eV on a centre and 1 point on a share nine times in ten, but another choice of orbitals often changes a share by 10 to 60% of itself, and typically moves a centre by 0.1 eV, or by 0.3 for an early metal's d and 0.7 for a metal's p."}, "notes": ["Our DFT code projects the states on free atoms' orbitals, made orthogonal by Löwdin's method, and our own script averages over energy, so counts and shares are approximate.", "A shell's centre is the mean energy of the middle 80% of its filled states, over all its element's atoms, and its marks are the means around their 10% and 90% points. Its count includes its share of the bonds, so a formally empty shell has one too.", "Energies are from the valence-band top, and states are counted down to −12 eV. A shell may have gaps between its marks, so its centre is a mean and needn't be a level. Weight in a distant band can pull a mark far out, and the centre too.", "The shares of the highest filled and the lowest empty state are means over any states that are degenerate with them. Those within 0.3 eV can differ, since a flatter band nearby can outweigh that state.", "The rest of the states lies in shells that aren't named, such as most elements' outer s, or in no orbital, as between the atoms."], "caution": "Some of these results are doubtful; see the notes after them.", "values": {"filled_shells": {"C 2p": {"electrons_per_atom": 2.5, "centre_eV": -5.54, "lower_mark_eV": -9.9, "upper_mark_eV": -0.8}, "H 1s": {"electrons_per_atom": 0.5, "centre_eV": -7.28, "lower_mark_eV": -10.5, "upper_mark_eV": -4.3}, "O 2p": {"electrons_per_atom": 4.6, "centre_eV": -3.61, "lower_mark_eV": -7.2, "upper_mark_eV": -1.0}, "N 2p": {"electrons_per_atom": 3.9, "centre_eV": -6.16, "lower_mark_eV": -10.1, "upper_mark_eV": -1.2}}, "shares_within_0.3_eV_of_the_valence_band_top_percent": {"C 2p": 60, "N 2p": 20, "O 2p": 18, "the rest": 1}, "shares_within_0.3_eV_of_the_conduction_band_bottom_percent": {"C 2p": 51, "N 2p": 27, "O 2p": 19, "the rest": 3}, "shares_of_the_highest_filled_state_percent": {"C 2p": 61, "O 2p": 20, "N 2p": 18, "the rest": 1}, "shares_of_the_lowest_empty_state_percent": {"C 2p": 51, "N 2p": 24, "O 2p": 21, "H 1s": 1, "the rest": 4}}, "structure": {"cell": {"a": 5.124, "b": 5.291, "c": 10.949, "beta": 106}, "sites": [["C", "4e", 0.0074, 0.0198, 0.1327], ["C", "4e", 0.1902, 0.1327, 0.9475], ["C", "4e", 0.1919, 0.1526, 0.0856], ["H", "4e", 0.0108, 0.0377, 0.2317], ["H", "4e", 0.3988, 0.1811, 0.7508], ["H", "4e", 0.4964, 0.0941, 0.6124], ["O", "4e", 0.3692, 0.2476, 0.4133], ["N", "4e", 0.38, 0.1976, 0.6555]], "relaxed_in": "r²SCAN+rVV10", "starting_structure": "a measured one from the Crystallography Open Database"}, "ground_state": {"method": "r²SCAN+rVV10", "program": "our DFT code", "energy_above_hull_meV_per_atom": 198, "magnetic_order": "none"}, "notes_on_the_results": {"notes": ["What a shell has below the lowest energy that is counted, as in the 2s bands of N, O and F, is left out, so its count can be short. That limit may run through a band here, so the marks and centres of H 1s and N 2p may depend on it.", "The remaining notes are on the crystal's structure and ground state.", "Another structure of this formula, a measured one (COD 2006588) in space group P2_1/c too, made of separate C₆H₆O₂N₂ molecules whose atoms are bonded differently, lies 41 meV per atom below the crystal.", "In our tests on crystals of molecules, so narrow a gap in r²SCAN+rVV10 was typically 25 to 40% narrower than HSE06's, which may itself be too narrow."]}, "run_times": {"this_property": ["Our DFT code, r²SCAN+rVV10 single point with density of states (32 atoms, 75 k-points, 726-point k-mesh for the density of states): 25 s on 16 vCPUs (AMD EPYC)."]}}